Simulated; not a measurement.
{"formula": "IrSbP", "space_group": "P2_1/c", "property": "electronic permittivity and Born charges", "method": {"name": "HSE06 perturbation theory, with the ions held, on the structure from r²SCAN", "program": "dft", "known_error": "In our tests of HSE06 on 19 crystals without moments, the electronic permittivity was typically 2% from the measured one, and at worst 35% too low."}, "notes": ["The indices and the reflectance, at normal incidence, hold well below the gap and above the vibrations, and the polarisability is by Clausius and Mossotti's relation. A single permittivity is a mean over directions, and the single index and the reflectance follow from the mean electronic permittivity. The principal indices are listed lowest first, and the birefringence is their spread.", "Tensors have x along a and y in the plane of a and b, and a Born tensor is that of the atom at its site's listed position, with a row for each direction of the field.", "The structure's stability wasn't tested in HSE06.", "The values leave out spin–orbit coupling."], "caution": "Some of these results are doubtful; see the notes after them.", "structure": {"cell": {"a": 6.246, "b": 6.19, "c": 6.265, "beta": 112.44}, "sites": [["Ir", "4e", 0.2058, 0.0168, 0.2018], ["Sb", "4e", 0.3434, 0.623, 0.1372], ["P", "4e", 0.1487, 0.136, 0.8254]], "relaxed_in": "r²SCAN", "starting_structure": "a calculated one from the Alexandria database"}, "values": {"electronic_permittivity": 16.1, "refractive_index": 4.01, "principal_refractive_indices": [3.94, 3.982, 4.101], "birefringence": 0.161, "reflectance_below_the_gap": 0.361, "electronic_polarisability_Å3_per_formula_unit": 11.1, "electronic_permittivity_tensor": [[15.7, 0, 0.2], [0, 16.8, 0], [0.2, 0, 15.7]], "born_charges_e": [{"site": "Ir", "mean": -5.42, "tensor": [[-5.51, -0.57, -0.3], [-0.58, -4.94, 0.41], [-0.17, 0.19, -5.8]]}, {"site": "Sb", "mean": 2.91, "tensor": [[2.77, -0.03, 0.28], [0.07, 2.7, -0.24], [-0.12, 0.05, 3.27]]}, {"site": "P", "mean": 2.51, "tensor": [[2.75, -0.26, 0.02], [-0.34, 2.24, 0.06], [0.29, -0.09, 2.53]]}]}, "ground_state": {"method": "r²SCAN", "program": "dft", "energy_above_hull_meV_per_atom": 0, "magnetic_order": "none"}, "notes_on_the_results": {"notes": ["Where the gap without exact exchange is narrow or closed, as it is here, HSE06's electronic permittivity can be far off.", "The remaining notes are on the crystal's structure and ground state.", "Without spin–orbit coupling, a narrow gap in r²SCAN of a compound of Sb, Te, Hg or Tl can be too wide as well as too narrow."]}, "run_times": {"this_property": ["HSE06 single point (12 atoms, 40 k-points): 16 s on 16 vCPUs (AMD EPYC).", "HSE06 DFPT permittivity and Born charges with their ground state (12 atoms, 40 k-points, further k-points of its own for the field's response): 12 min on 32 vCPUs (AMD EPYC).", "Together these used 6.2 vCPU-hours."]}}